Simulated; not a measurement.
{"formula": "Sr3Pt2Sb3", "space_group": "Cmcm", "property": "Bader charges", "method": {"name": "r²SCAN+rVV10, with Bader's analysis of the density", "program": "our DFT code", "known_error": "In our tests on over 100 crystals, our DFT code's and VASP's mean charges of an element differed by 0.01 e in the median, and by about 0.3 e at most, in perchlorates, where our DFT code's match a calculation with all the electrons."}, "notes": ["Sites are numbered by element in the order of the structure's list, and are given only where an element's atoms differ by 0.05 e or more.", "A Bader charge is not an oxidation state: in a salt it's usually smaller, and in an alloy it also counts how the atoms share the space.", "Our own script averages the atoms' charges, and gives any maximum of the density on a bond between two like atoms of a non-metal or metalloid to those atoms.", "Electrons between the atoms, as in an electride, count as an atom's unless the density has a maximum there.", "The values leave out spin–orbit coupling."], "structure": {"cell": {"a": 4.702, "b": 11.443, "c": 15.728}, "sites": [["Sr", "4c", 0, 0.1287, 0.25], ["Sr", "8f", 0, 0.4132, 0.1104], ["Pt", "8f", 0, 0.3022, 0.6], ["Sb", "4c", 0, 0.8268, 0.25], ["Sb", "8f", 0, 0.1314, 0.0332]], "relaxed_in": "r²SCAN+rVV10", "starting_structure": "a calculated one from the Alexandria database"}, "values": {"mean_charges_e": {"Sr": 1.37, "Pt": -1.26, "Sb": -0.52}, "charges_of_unlike_sites_e": {"Sb1": -1.1, "Sb2": -0.23}, "mean_basin_volumes_Å3": {"Sr": 19.5, "Pt": 28.9, "Sb": 31.7}}, "ground_state": {"method": "r²SCAN+rVV10", "program": "our DFT code", "energy_above_hull_meV_per_atom": 30, "magnetic_order": "none"}, "run_times": {"this_property": ["Our DFT code, r²SCAN+rVV10 single point with Bader charges (16 atoms, 288 k-points): 31 s on 16 vCPUs (Intel Xeon)."]}}